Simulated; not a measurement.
{"formula": "CaPb3", "space_group": "Pm-3m", "property": "phonon-limited electrical resistivity", "method": {"name": "Harmonic phonons and their coupling to the electrons by linear response in PBEsol, with spin–orbit coupling, and then the Boltzmann equation, whose result our own script scales to the converged plasma energy", "program": "dft", "known_error": "In our tests on 16 heavy metals it gave 0.6 to 1.3 times the measured resistivities, and typically 0.85 times."}, "notes": ["The mesh of phonons stands for a supercell 17 Å wide. The electrons' smearing of 0.4 eV, with which the phonons were calculated, can hide a weak charge-density wave. For the sums over the Fermi surface, the phonons and their coupling were interpolated onto a much denser mesh.", "The wire is a square one along an edge of the cubic cell, whose walls scatter every electron diffusely. Wires in other directions may differ: in our two tests on cubic metals, they gave up to 7% more in NiAl, and about twice as much in ReO₃.", "In our tests on 19 superconductors, which were without spin–orbit coupling, λ in PBEsol missed the value inferred from experiment by a factor of 1.4 on average.", "It's in PBEsol since we don't run r²SCAN's linear response with spin–orbit coupling."], "caution": "Some of these results are doubtful; see the notes after them.", "values": {"resistivity_300K_microohm_cm": 43, "resistivity_rise_300K_percent_per_K": 0.34, "resistivity_77K_microohm_cm": 9.9, "resistivity_of_8nm_wire_along_best_of_three_axes_300K_microohm_cm": 67, "current_weighted_mean_free_path_300K_nm": 7.5, "drude_lifetime_300K_fs": 9.4, "electronic_thermal_conductivity_by_wiedemann_franz_300K_W_per_m_K": 17, "plasma_energy_eV": 3.5, "root_mean_square_fermi_speed_1e6_m_per_s": 0.7, "states_of_both_spins_at_fermi_level_per_eV_per_atom": 0.27, "electron_phonon_coupling_lambda": 0.42, "transport_electron_phonon_coupling": 0.43, "phonon_energy_below_which_half_of_the_transport_coupling_lies_meV": 6.8, "phonon_energy_below_which_half_of_the_resistivity_at_77K_lies_meV": 6.7}, "structure": {"cell": {"a": 4.914}, "sites": [["Ca", "1a", 0, 0, 0], ["Pb", "3c", 0, 0.5, 0.5]], "relaxed_in": "r²SCAN", "starting_structure": "a measured one from the Crystallography Open Database"}, "ground_state": {"method": "r²SCAN", "program": "dft", "energy_above_hull_meV_per_atom": 0, "magnetic_order": "none"}, "notes_on_the_results": {"notes": ["A separate calculation in r²SCAN, without spin–orbit coupling, found an imaginary harmonic phonon, of 2.9i meV. So the crystal may distort, or its softest phonons may depend much on the method or the meshes, and these values may be well off.", "The values aren't for the structure given, but for the one to which it relaxes again in PBEsol without spin–orbit coupling, where its volume is 3.2% smaller.", "In μΩ cm, the resistivity is 1207 times the transport coupling, λ_tr, over the square of the plasma energy in eV, times 0.99 for how fully 300 K excites the phonons, and times 1.01 for the rest: the current favours the states that scatter least, and the bands change within kT of the Fermi level. The rise with temperature and the value at 77 K are by Ziman's formula, which at 77 K lay 10 to 80% above the full Boltzmann equation in our tests.", "The mean free path isn't scaled to the converged plasma energy, and its convergence with the mesh for the Fermi surface wasn't checked. With an eighth of the points on the mesh for the Fermi surface, the resistivity comes out 3% lower, and the wire's differs by 3%. The full mesh's density of states is within 3% of the converged one. There were 2 runs, in which the phonons' mesh, the k-points and the Fermi surface's mesh stood for supercells of the following widths. At 15, 44 and 97 Å, the softest phonons depended much on their interpolation, and λ was 0.41. The run at 17, 34 and 118 Å gave this result.", "The remaining notes are on the crystal's structure and ground state.", "Learned potentials relaxed some other structures of this formula and put them higher, and DFT didn't calculate them, so one may still be lower."]}, "run_times": {"this_property": ["PBEsol single point (4 atoms, 5×5×5 k-mesh): 5 s on 4 vCPUs (Intel Xeon).", "PBEsol relaxation, 2 runs (4 atoms, 4 steps): 12 s (500 k-points) and 12 s (2,048 k-points) on 4 vCPUs (Intel Xeon).", "PBEsol+SOC DFPT electron–phonon coupling with its ground state, Boltzmann resistivity and Eliashberg equations, 2 runs (4 atoms): 5.0 min (9×9×9 k-mesh, 3×3×3 q-mesh, 20×20×20 fine k- and q-mesh) and 5.5 min (256 k-points, 32-point q-mesh, 10,976-point fine k- and q-mesh) on 60 vCPUs (Intel Xeon).", "Together these used 11 vCPU-hours."]}}